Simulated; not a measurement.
{"formula": "InGa3P4", "space_group": "P-43m", "property": "point defect", "of": {"defect": "O on P's site"}, "method": {"name": "r²SCAN supercell at one k-point, searched from several starting structures in PBEsol, corrected for its size, and set against HSE06's band edges", "program": "VASP 6.6.1, with our DFT code for the band edges and the permittivity, and pydefect 0.10.1 for the correction", "known_error": "Twenty donors' levels were 0.15 eV from measured ones on average, but the seven deeper than 0.1 eV were 0.4 off and the worst 1.4; formation energies were 0.5 eV off for Schottky and Frenkel pairs, nearly all in halides, and a like calculation of neutral oxygen vacancies was 0.8 eV off."}, "notes": ["Charges from +1 to −1 were calculated, in a supercell of 48 atoms whose images lie 9.6 Å apart. There, at one mean-value k-point, away from Γ, VASP relaxed ten defect structures with PBEsol, and then, with r²SCAN, the best at each charge that the defect held. A relaxation stops, often at its first step in the second functional, once it is predicted to gain under 4 meV more in the first or 8 meV in the second, and that gain is counted. One that runs out of steps may have up to 50 meV left. The size correction (after Kumagai and Oba) uses a static permittivity of 11.9.", "O₂ is taken as no richer than at 1000 K and 1 bar, and all else is at 0 K.", "Only the nearest neighbours are listed, so longer bonds may be left out.", "The remaining notes are on the crystal's structure and ground state.", "The gap in r²SCAN is typically 20 to 30% too narrow, by our tests."], "values": {"host_band_gap_eV": 2.04, "stable_charges": [1, -1], "transition_levels": [{"charges": "+1/-1", "above_valence_band_eV": 1.1, "below_conduction_band_eV": 0.94}], "formation_energy_with_fermi_level_at_valence_band_top_eV": {"+1": 1.0, "0": 2.34, "-1": 3.21}, "formation_energy_with_fermi_level_in_mid_gap_eV": 2.03, "growth_for_these_energies": {"favours_the_defect": "most", "chemical_potentials_from_elements_at_0_K_eV": {"O": -3.28, "P": -0.76}, "in_equilibrium_with": ["the phases into which the crystal would decompose, in its place", "elemental In", "solid GaP from the Materials Project", "solid Ga₂O₃ from the Materials Project"]}, "capture_of_a_carrier": {"charge_before": 0, "captures": "electron", "zero_phonon_line_eV": 1.17, "relaxation_energy_eV": 0.91, "mean_phonon_energy_meV": 9, "huang_rhys_factor": 103.3, "classical_barrier_to_nonradiative_capture_eV": 0.02, "emission_peak_if_radiative_eV": null, "emission_width_at_300_K_eV": null}}, "structure": {"cell": {"a": 5.566}, "sites": [["In", "1a", 0, 0, 0], ["Ga", "3c", 0, 0.5, 0.5], ["P", "4e", 0.2602, 0.2602, 0.2602]], "relaxed_in": "r²SCAN", "starting_structure": "an ordered model of a disordered alloy, made by putting other elements into a structure from the Materials Project or the Crystallography Open Database and relaxing it with the learned potential PET-OMat"}, "ground_state": {"method": "r²SCAN", "program": "our DFT code", "energy_above_hull_meV_per_atom": 25, "magnetic_order": "none"}, "repeats": [{"of": "the study of a defect", "report": ["Where the record gives no value, any figure that this repeat has for it isn't a value either.", "With r²SCAN, our DFT code recomputed the charge states that are stable or nearly so, on VASP's structures, with its own PAW files and elemental energies. The conditions of growth, the permittivity and HSE06's shift of the band edges weren't recomputed. Our DFT code's orbitals weren't examined, so VASP's runs decide which states count, and which of them move with a band edge. VASP's values are in brackets. Counting from the valence-band top, it has (+1/−1) at 1.09 eV (1.10 eV). The defect's formation energy in mid-gap is 2.13 eV (2.03 eV), and its emission peaks at 0.26 eV (0.26 eV). The band is 0.52 eV wide (0.51 eV) at 300 K, but that keeps the phonons' energy from VASP's forces. The light is that of the transition that was picked from VASP's levels, and its relaxation is 0.94 eV (0.91 eV).", "The repeat doesn't remove any doubt that the notes give."], "run_times": {"this_calculation": ["Our DFT code, r²SCAN single point, 5 runs (48 atoms, 1 k-point): from 12 s to 27 s (spin-polarised) on 4 vCPUs (AMD EPYC), summing to 85 s.", "pydefect, finite-size charge corrections, 3 runs: 2 s each on 4 vCPUs (Intel Xeon), summing to 6 s.", "Our DFT code, r²SCAN single point with band energies (8 atoms, 108 k-points, bands at 26 k-points): 8 s on 4 vCPUs (AMD EPYC).", "Together these used 6.6 vCPU-minutes."]}}], "notes_on_the_results": {"notes": ["Aligned by the mean electrostatic potential, HSE06's valence-band top lies 0.25 eV below r²SCAN's, and its conduction-band bottom 0.20 eV above r²SCAN's, whose gap is 1.59 eV with the supercell's settings. Unless it is said below, a deep level stays put while those edges move, so its depth changes by that edge's shift.", "The level (+1/−1) takes more than one electron at once (negative U), and there the charge 0 lies 0.23 eV higher.", "At a charge of +1, it has 3 Ga at 2.18 Å and 1 In at 2.33 Å, where P had 3 Ga at 2.38 Å and 1 In at 2.51 Å. At a charge of −1, it has 2 Ga at 1.92 Å and 1 In at 2.26 Å, where P had 3 Ga at 2.38 Å and 1 In at 2.51 Å, and lies 0.9 Å off the site, and one In atom has moved 0.8 Å towards the defect's site.", "These energies put the crystal 25 meV per atom above its competing phases of other formulas, which is within the functional's error, so it is taken as level with them, which narrows the chemical potentials' range or fixes them.", "At a charge of 0 the defect can capture an electron from the conduction-band bottom, which frees 1.17 eV. The atoms then move, by 9.2 amu^½ Å in mass-weighted distance, and give 0.91 eV to phonons, so the emission peaks at 0.26 eV. Of that relaxation, 0.02 eV is the correction for the cell's size, mostly for the ions' polarisation beyond it. The motion and its forces are only those within the cell. By the forces that set off that motion, the phonons' mean energy is 9 meV, and so the Huang–Rhys factor is 103. That makes the band 0.21 eV wide at half its height in the cold, and 0.51 eV at 300 K. The two states' parabolas cross 0.02 eV up, which is the classical barrier to capture without light. Any error in HSE06's gap passes into these energies. This capture is at the level (0/−1), 0.87 eV above the valence-band top and 1.17 eV below the conduction-band bottom. That isn't among the levels above, since the state at a charge of 0 misses being stable by 0.23 eV where it comes nearest. In that state, with one unpaired electron and 51% of the atoms' spin on three Ga, one In and one O, it has 3 Ga at 2.13 Å and 1 In at 2.29 Å, where P had 3 Ga at 2.38 Å and 1 In at 2.51 Å. Stiff modes rule the phonons' mean energy, so the Huang–Rhys factor is a lower bound. By these energies so much of what the capture frees goes to phonons that it would hardly give light, so its peak and width are only for information. In our tests in GaN, this method's emission peaks were 0.15 to 0.9 eV too low."]}, "run_times": {"this_property": ["Our DFT code, r²SCAN single point (8 atoms, 54 k-points): 6 s on 4 vCPUs (AMD EPYC).", "Our DFT code, HSE06 single point with band energies (8 atoms, 54 k-points, bands at 1 k-point): 13 s on 16 vCPUs (AMD EPYC).", "Our DFT code, r²SCAN single point with band energies (8 atoms, 108 k-points, bands at 4 k-points): 6 s on 4 vCPUs (AMD EPYC).", "Our DFT code, r²SCAN DFPT Γ-point phonons, permittivity and Born charges with their ground state (8 atoms, 5×5×5 k-mesh, 7×7×7 k-mesh for the density and further k-points of its own for the field's response): 20 s on 16 vCPUs (AMD EPYC).", "pydefect, finite-size charge corrections, 11 runs: 2 to 3 s each on 4 vCPUs, summing to 23 s.", "Its runs, timed or not, include those on the perfect crystal, and any on an element, but not those behind its hull of competing phases."]}}